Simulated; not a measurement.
{"series": "recombinative desorption, as the cover of the other sites changes (reaction: F* + H* → HF(g); crystal: Si; face: (001)-2×1; at neighbouring atoms of two dimers in one row (Si–F and Ge–H))", "what_changes": "the cover of the other sites", "about": "These values are gathered from the members' own records, and the series may have further members that aren't given here. A pair of members is compared in the methods that have both. The methods disagree on it if two put it in opposite orders, each by more than any stated margin, and it's otherwise too close to tell if one is within that margin. Signs are counted likewise. A percentage is null where the mean size is within the margin. Agreement between methods doesn't show that they're right.", "quantities": [{"quantity": "the barrier from the lowest earlier minimum on the surface to the saddle, in eV", "methods_and_checks": [{"for": ["H"], "about": "Plane-wave PAW DFT on slabs in VASP 6.6.1, with no zero-point terms. A learned potential proposed the structures, r²SCAN+rVV10 converged them, and any other method is a single point on those. This sort of step missed our check against measurements. Against 6 measured barriers to the desorption of H₂ from Si, Ge and diamond, and of HCl and HBr from Ge, with zero-point terms added and the lowest of our mechanisms for each, r²SCAN+rVV10 was off by 0.33 eV on average (15% of their mean size), and too high in 4. On the same structures the error was 0.34 eV (15%) in HSE06-D3(BJ), 0.43 eV (19%) in rev-vdW-DF2, 0.49 eV (21%) in RPBE. Of 8 differences over 0.3 eV between those cases, r²SCAN+rVV10 had the right sign in 8, and was off by 0.63 eV (39%) on average. Most of the references rest on desorption peaks with an assumed prefactor, and are uncertain by about 15%. The largest misses, on diamond, are each for one mechanism. These checks, and any counts of repeated searches, are from calculations in our DFT code, another code. On our DFT code's structures for 81 cases, VASP's barriers and energies differed from that code's by a mean 0.016 eV in r²SCAN+rVV10 (1.4% of their mean size), by 0.009 eV or less in HSE06-D3(BJ) and RPBE (under 1%), and by 0.031 eV in rev-vdW-DF2 (3%). In the 38 quickest of 64 cases that were repeated whole, r²SCAN+rVV10's values differed by a median 0.013 eV (1%). But three of those searches ended with another path or site, and had values up to fourfold, or 1.5 eV, apart. RPBE has no dispersion term, so can put a state that dispersion binds, as it does a large adsorbed molecule, far too high. The methods' agreement is therefore also counted without it. A value “on a cluster” is a hybrid's on the slab, corrected to the named method on a cluster that is cut from it, and so isn't independent of that hybrid's."}, {"for": ["none"], "about": "Plane-wave PAW DFT on slabs in VASP 6.6.1, with no zero-point terms. A learned potential proposed the structures, r²SCAN+rVV10 converged them, and any other method is a single point on those. This sort of step missed our check against measurements. Against 6 measured barriers to the desorption of H₂ from Si, Ge and diamond, and of HCl and HBr from Ge, with zero-point terms added and the lowest of our mechanisms for each, r²SCAN+rVV10 was off by 0.33 eV on average (15% of their mean size), and too high in 4. On the same structures the error was 0.34 eV (15%) in HSE06-D3(BJ), 0.43 eV (19%) in rev-vdW-DF2, 0.49 eV (21%) in RPBE. Of 8 differences over 0.3 eV between those cases, r²SCAN+rVV10 had the right sign in 8, and was off by 0.63 eV (39%) on average. Most of the references rest on desorption peaks with an assumed prefactor, and are uncertain by about 15%. The largest misses, on diamond, are each for one mechanism. These checks, and any counts of repeated searches, are from calculations in our DFT code, another code. On our DFT code's structures for 81 cases, VASP's barriers and energies differed from that code's by a mean 0.016 eV in r²SCAN+rVV10 (1.4% of their mean size), by 0.009 eV or less in HSE06-D3(BJ) and RPBE (under 1%), and by 0.031 eV in rev-vdW-DF2 (3%). In the 38 quickest of 64 cases that were repeated whole, r²SCAN+rVV10's values differed by a median 0.013 eV (1%). But three of those searches ended with another path or site, and had values up to fourfold, or 1.5 eV, apart. RPBE has no dispersion term, so can put a state that dispersion binds, as it does a large adsorbed molecule, far too high. The methods' agreement is therefore also counted without it."}], "members": [{"member": "H", "note": "Its own record lists a doubt. Its saddle is very loose, or another motion's.", "r²SCAN+rVV10": 2.78, "HSE06-D3(BJ)": 2.65, "rev-vdW-DF2": 2.44, "RPBE": 2.36, "ωB97M-V on a cluster": 2.89}, {"member": "none", "r²SCAN+rVV10": 2.53, "HSE06-D3(BJ)": 2.5, "rev-vdW-DF2": 2.07, "RPBE": 2.2}], "agreement": {"margin": 0.03, "all methods but RPBE and ωB97M-V on a cluster": {"on_each_member's_sign": {"agree": 2, "disagree": 0}, "on_each_pair's_order": {"agree": 1, "disagree": 0}}, "all methods": {"on_each_member's_sign": {"agree": 2, "disagree": 0}, "on_each_pair's_order": {"agree": 1, "disagree": 0}}, "HSE06-D3(BJ) against r²SCAN+rVV10": {"on_each_member's_sign": {"agree": 2, "disagree": 0}, "on_each_pair's_order": {"agree": 1, "disagree": 0}, "mean_difference": -0.08, "mean_absolute_difference_as_percent_of_the_mean_size": 3.0, "mean_absolute_difference_in_changes_between_members_as_percent_of_their_mean_size": 40.0}, "rev-vdW-DF2 against r²SCAN+rVV10": {"on_each_member's_sign": {"agree": 2, "disagree": 0}, "on_each_pair's_order": {"agree": 1, "disagree": 0}, "mean_difference": -0.4, "mean_absolute_difference_as_percent_of_the_mean_size": 15.1, "mean_absolute_difference_in_changes_between_members_as_percent_of_their_mean_size": 48.0}, "RPBE against r²SCAN+rVV10": {"on_each_member's_sign": {"agree": 2, "disagree": 0}, "on_each_pair's_order": {"agree": 1, "disagree": 0}, "mean_difference": -0.375, "mean_absolute_difference_as_percent_of_the_mean_size": 14.1, "mean_absolute_difference_in_changes_between_members_as_percent_of_their_mean_size": 36.0}}}, {"quantity": "the largest rise on the whole way from the reactants to the products, any desorption included, in eV", "methods_and_checks": [{"for": ["H"], "about": "Plane-wave PAW DFT on slabs in VASP 6.6.1, with no zero-point terms. A learned potential proposed the structures, r²SCAN+rVV10 converged them, and any other method is a single point on those. This sort of step missed our check against measurements. Against 6 measured barriers to the desorption of H₂ from Si, Ge and diamond, and of HCl and HBr from Ge, with zero-point terms added and the lowest of our mechanisms for each, r²SCAN+rVV10 was off by 0.33 eV on average (15% of their mean size), and too high in 4. On the same structures the error was 0.34 eV (15%) in HSE06-D3(BJ), 0.43 eV (19%) in rev-vdW-DF2, 0.49 eV (21%) in RPBE. Of 8 differences over 0.3 eV between those cases, r²SCAN+rVV10 had the right sign in 8, and was off by 0.63 eV (39%) on average. Most of the references rest on desorption peaks with an assumed prefactor, and are uncertain by about 15%. The largest misses, on diamond, are each for one mechanism. These checks, and any counts of repeated searches, are from calculations in our DFT code, another code. On our DFT code's structures for 81 cases, VASP's barriers and energies differed from that code's by a mean 0.016 eV in r²SCAN+rVV10 (1.4% of their mean size), by 0.009 eV or less in HSE06-D3(BJ) and RPBE (under 1%), and by 0.031 eV in rev-vdW-DF2 (3%). In the 38 quickest of 64 cases that were repeated whole, r²SCAN+rVV10's values differed by a median 0.013 eV (1%). But three of those searches ended with another path or site, and had values up to fourfold, or 1.5 eV, apart. RPBE has no dispersion term, so can put a state that dispersion binds, as it does a large adsorbed molecule, far too high. The methods' agreement is therefore also counted without it. A value “on a cluster” is a hybrid's on the slab, corrected to the named method on a cluster that is cut from it, and so isn't independent of that hybrid's."}, {"for": ["none"], "about": "Plane-wave PAW DFT on slabs in VASP 6.6.1, with no zero-point terms. A learned potential proposed the structures, r²SCAN+rVV10 converged them, and any other method is a single point on those. This sort of step missed our check against measurements. Against 6 measured barriers to the desorption of H₂ from Si, Ge and diamond, and of HCl and HBr from Ge, with zero-point terms added and the lowest of our mechanisms for each, r²SCAN+rVV10 was off by 0.33 eV on average (15% of their mean size), and too high in 4. On the same structures the error was 0.34 eV (15%) in HSE06-D3(BJ), 0.43 eV (19%) in rev-vdW-DF2, 0.49 eV (21%) in RPBE. Of 8 differences over 0.3 eV between those cases, r²SCAN+rVV10 had the right sign in 8, and was off by 0.63 eV (39%) on average. Most of the references rest on desorption peaks with an assumed prefactor, and are uncertain by about 15%. The largest misses, on diamond, are each for one mechanism. These checks, and any counts of repeated searches, are from calculations in our DFT code, another code. On our DFT code's structures for 81 cases, VASP's barriers and energies differed from that code's by a mean 0.016 eV in r²SCAN+rVV10 (1.4% of their mean size), by 0.009 eV or less in HSE06-D3(BJ) and RPBE (under 1%), and by 0.031 eV in rev-vdW-DF2 (3%). In the 38 quickest of 64 cases that were repeated whole, r²SCAN+rVV10's values differed by a median 0.013 eV (1%). But three of those searches ended with another path or site, and had values up to fourfold, or 1.5 eV, apart. RPBE has no dispersion term, so can put a state that dispersion binds, as it does a large adsorbed molecule, far too high. The methods' agreement is therefore also counted without it."}], "members": [{"member": "H", "note": "Its own record lists a doubt.", "r²SCAN+rVV10": 3.03, "HSE06-D3(BJ)": 2.9, "rev-vdW-DF2": 2.88, "RPBE": 2.61}, {"member": "none", "r²SCAN+rVV10": 2.57, "HSE06-D3(BJ)": 2.5, "rev-vdW-DF2": 2.07, "RPBE": 2.2}], "agreement": {"margin": 0.03, "all methods but RPBE": {"on_each_member's_sign": {"agree": 2, "disagree": 0}, "on_each_pair's_order": {"agree": 1, "disagree": 0}}, "all methods": {"on_each_member's_sign": {"agree": 2, "disagree": 0}, "on_each_pair's_order": {"agree": 1, "disagree": 0}}, "HSE06-D3(BJ) against r²SCAN+rVV10": {"on_each_member's_sign": {"agree": 2, "disagree": 0}, "on_each_pair's_order": {"agree": 1, "disagree": 0}, "mean_difference": -0.1, "mean_absolute_difference_as_percent_of_the_mean_size": 3.6, "mean_absolute_difference_in_changes_between_members_as_percent_of_their_mean_size": 13.0}, "rev-vdW-DF2 against r²SCAN+rVV10": {"on_each_member's_sign": {"agree": 2, "disagree": 0}, "on_each_pair's_order": {"agree": 1, "disagree": 0}, "mean_difference": -0.325, "mean_absolute_difference_as_percent_of_the_mean_size": 11.6, "mean_absolute_difference_in_changes_between_members_as_percent_of_their_mean_size": 76.1}, "RPBE against r²SCAN+rVV10": {"on_each_member's_sign": {"agree": 2, "disagree": 0}, "on_each_pair's_order": {"agree": 1, "disagree": 0}, "mean_difference": -0.395, "mean_absolute_difference_as_percent_of_the_mean_size": 14.1, "mean_absolute_difference_in_changes_between_members_as_percent_of_their_mean_size": 10.9}}}, {"quantity": "the reaction energy, in eV", "methods_and_checks": [{"for": ["H"], "about": "Plane-wave PAW DFT on slabs in VASP 6.6.1, with no zero-point terms. A learned potential proposed the structures, r²SCAN+rVV10 converged them, and any other method is a single point on those. This sort of step missed our check against measurements. Against 6 measured barriers to the desorption of H₂ from Si, Ge and diamond, and of HCl and HBr from Ge, with zero-point terms added and the lowest of our mechanisms for each, r²SCAN+rVV10 was off by 0.33 eV on average (15% of their mean size), and too high in 4. On the same structures the error was 0.34 eV (15%) in HSE06-D3(BJ), 0.43 eV (19%) in rev-vdW-DF2, 0.49 eV (21%) in RPBE. Of 8 differences over 0.3 eV between those cases, r²SCAN+rVV10 had the right sign in 8, and was off by 0.63 eV (39%) on average. Most of the references rest on desorption peaks with an assumed prefactor, and are uncertain by about 15%. The largest misses, on diamond, are each for one mechanism. These checks, and any counts of repeated searches, are from calculations in our DFT code, another code. On our DFT code's structures for 81 cases, VASP's barriers and energies differed from that code's by a mean 0.016 eV in r²SCAN+rVV10 (1.4% of their mean size), by 0.009 eV or less in HSE06-D3(BJ) and RPBE (under 1%), and by 0.031 eV in rev-vdW-DF2 (3%). In the 38 quickest of 64 cases that were repeated whole, r²SCAN+rVV10's values differed by a median 0.013 eV (1%). But three of those searches ended with another path or site, and had values up to fourfold, or 1.5 eV, apart. RPBE has no dispersion term, so can put a state that dispersion binds, as it does a large adsorbed molecule, far too high. The methods' agreement is therefore also counted without it. A value “on a cluster” is a hybrid's on the slab, corrected to the named method on a cluster that is cut from it, and so isn't independent of that hybrid's."}, {"for": ["none"], "about": "Plane-wave PAW DFT on slabs in VASP 6.6.1, with no zero-point terms. A learned potential proposed the structures, r²SCAN+rVV10 converged them, and any other method is a single point on those. This sort of step missed our check against measurements. Against 6 measured barriers to the desorption of H₂ from Si, Ge and diamond, and of HCl and HBr from Ge, with zero-point terms added and the lowest of our mechanisms for each, r²SCAN+rVV10 was off by 0.33 eV on average (15% of their mean size), and too high in 4. On the same structures the error was 0.34 eV (15%) in HSE06-D3(BJ), 0.43 eV (19%) in rev-vdW-DF2, 0.49 eV (21%) in RPBE. Of 8 differences over 0.3 eV between those cases, r²SCAN+rVV10 had the right sign in 8, and was off by 0.63 eV (39%) on average. Most of the references rest on desorption peaks with an assumed prefactor, and are uncertain by about 15%. The largest misses, on diamond, are each for one mechanism. These checks, and any counts of repeated searches, are from calculations in our DFT code, another code. On our DFT code's structures for 81 cases, VASP's barriers and energies differed from that code's by a mean 0.016 eV in r²SCAN+rVV10 (1.4% of their mean size), by 0.009 eV or less in HSE06-D3(BJ) and RPBE (under 1%), and by 0.031 eV in rev-vdW-DF2 (3%). In the 38 quickest of 64 cases that were repeated whole, r²SCAN+rVV10's values differed by a median 0.013 eV (1%). But three of those searches ended with another path or site, and had values up to fourfold, or 1.5 eV, apart. RPBE has no dispersion term, so can put a state that dispersion binds, as it does a large adsorbed molecule, far too high. The methods' agreement is therefore also counted without it."}], "members": [{"member": "H", "note": "Its own record lists a doubt.", "r²SCAN+rVV10": 3.03, "HSE06-D3(BJ)": 2.9, "rev-vdW-DF2": 2.88, "RPBE": 2.61}, {"member": "none", "r²SCAN+rVV10": 2.57, "HSE06-D3(BJ)": 2.34, "rev-vdW-DF2": 2.02, "RPBE": 1.76}], "agreement": {"margin": 0.03, "all methods but RPBE": {"on_each_member's_sign": {"agree": 2, "disagree": 0}, "on_each_pair's_order": {"agree": 1, "disagree": 0}}, "all methods": {"on_each_member's_sign": {"agree": 2, "disagree": 0}, "on_each_pair's_order": {"agree": 1, "disagree": 0}}, "HSE06-D3(BJ) against r²SCAN+rVV10": {"on_each_member's_sign": {"agree": 2, "disagree": 0}, "on_each_pair's_order": {"agree": 1, "disagree": 0}, "mean_difference": -0.18, "mean_absolute_difference_as_percent_of_the_mean_size": 6.4, "mean_absolute_difference_in_changes_between_members_as_percent_of_their_mean_size": 21.7}, "rev-vdW-DF2 against r²SCAN+rVV10": {"on_each_member's_sign": {"agree": 2, "disagree": 0}, "on_each_pair's_order": {"agree": 1, "disagree": 0}, "mean_difference": -0.35, "mean_absolute_difference_as_percent_of_the_mean_size": 12.5, "mean_absolute_difference_in_changes_between_members_as_percent_of_their_mean_size": 87.0}, "RPBE against r²SCAN+rVV10": {"on_each_member's_sign": {"agree": 2, "disagree": 0}, "on_each_pair's_order": {"agree": 1, "disagree": 0}, "mean_difference": -0.615, "mean_absolute_difference_as_percent_of_the_mean_size": 22.0, "mean_absolute_difference_in_changes_between_members_as_percent_of_their_mean_size": 84.8}}}]}